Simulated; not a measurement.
{"formula": "MoO3", "space_group": "Pnma", "property": "dielectric response", "method": {"name": "r²SCAN perturbation theory, at 0 K", "program": "dft", "known_error": "In our tests against measurements, in r²SCAN, electronic permittivities over 5, in transition metals' compounds, were typically 16% too high (12 crystals), and static ones over 40 were from 6 to 130% too high, the largest worst (8, mostly measured at room temperature)."}, "notes": ["The indices and the reflectance, at normal incidence, hold well below the gap and above the vibrations, and the polarisability is by Clausius and Mossotti's relation. A single permittivity is a mean over directions, and the single index and the reflectance follow from the mean electronic permittivity. The principal indices are listed lowest first, and the birefringence is their spread.", "Tensors have x along a and y in the plane of a and b, and a Born tensor is that of the atom at its site's listed position, with a row for each direction of the field. An element's sites are numbered in the structure's order.", "The listed frequencies are harmonic, at Γ and transverse, with each degenerate set given once, and a negative one is imaginary. Stability away from Γ wasn't calculated.", "The remaining notes are on the crystal's structure and ground state.", "A crystal with this formula and space group has been made, but this one began from another, predicted structure, and needn't have the same arrangement of atoms.", "The gap in r²SCAN is typically 20 to 30% too narrow, by our tests."], "caution": "Some of these results are doubtful; see the notes after them.", "structure": {"cell": {"a": 7.186, "b": 5.565, "c": 5.523}, "sites": [["Mo", "4c", 0.2592, 0.25, 0.167], ["O", "4c", 0.4968, 0.25, 0.3115], ["O", "8d", 0.2151, 0.5078, 0.4743]], "relaxed_in": "r²SCAN", "starting_structure": "a guess, made by putting other elements into another crystal's structure, and relaxing or resizing it with learned potentials"}, "values": {"static_permittivity": 50.2, "electronic_permittivity": 5.25, "ionic_permittivity": 44.9, "refractive_index": 2.29, "principal_refractive_indices": [2.058, 2.228, 2.56], "birefringence": 0.502, "reflectance_below_the_gap": 0.154, "electronic_polarisability_Å3_per_formula_unit": 7.73, "static_permittivity_tensor": [[133, 0, 0], [0, 10.4, 0], [0, 0, 7.58]], "electronic_permittivity_tensor": [[6.55, 0, 0], [0, 4.96, 0], [0, 0, 4.23]], "born_charges_e": [{"site": "Mo", "mean": 7.61, "tensor": [[10.03, 0, 1.45], [0, 7.26, 0], [-0.49, 0, 5.56]]}, {"site": "O1", "mean": -3.27, "tensor": [[-7.71, 0, -1.84], [0, -0.87, 0], [-0.9, 0, -1.23]]}, {"site": "O2", "mean": -2.17, "tensor": [[-1.16, -0.03, 0.02], [-0.07, -3.19, -2.04], [-0.07, -1.7, -2.17]]}], "infrared_active_frequencies_cm-1": [146, 223, 271, 283, 296, 310, 356, 360, 361, 409, 438, 547, 766, 842, 942, 1019], "permittivity_that_each_adds": [39.3, 0.01, 0.21, 0.26, 0.26, 0.03, 0.27, 0.49, 0.19, 0.01, 0.11, 2.17, 1.06, 0.49, 0.0, 0.0], "other_optical_frequencies_cm-1": [-27, 13, 62, 82, 95, 121, 178, 183, 202, 217, 244, 269, 285, 299, 316, 316, 334, 340, 398, 415, 428, 486, 494, 756, 764, 860, 908, 913, 1034], "highest_polar_longitudinal_frequency_cm-1": 1019}, "measured": ["Measured: electronic permittivity 5.7.", "Measured: electronic permittivity 5.31.", "Measured: highest zone-centre phonon 995 cm⁻¹ (α, orthorhombic, powder, Raman-active modes only, Raman scattering).", "Measured: highest zone-centre phonon 996 cm⁻¹ (298 K, b_u Mo-O1 stretch, infrared spectroscopy).", "Measured: highest zone-centre phonon 994 cm⁻¹ (orthorhombic alpha, powder, micro-Raman).", "Measured: refractive index 2.3.", "Measured: static permittivity 35 (298 K).", "Measured: static permittivity 17 (at 1 kHz)."], "ground_state": {"method": "r²SCAN", "program": "dft", "energy_above_hull_meV_per_atom": 0, "magnetic_order": "none"}, "notes_on_the_results": {"notes": ["Of the 44.9 that the ions add to the mean permittivity, 39.3 comes from the vibration at 146 cm⁻¹ (kinetic energy 61% O and 39% Mo).", "The lowest optical vibration's kinetic energy is 93% O, and the highest one's 97% O.", "The lowest frequency is too near zero to tell whether the crystal would distort, since for such a vibration a real one under 31 cm⁻¹ can't be told from an imaginary one.", "By site, the lowest vibration's kinetic energy is 92% O2.", "The structure's symmetry forbids piezoelectricity."]}, "run_times": {"this_property": ["r²SCAN DFPT Γ-point phonons, permittivity and Born charges with their ground state (16 atoms, 72 k-points, further k-points of its own for the field's response): 39 s on 16 vCPUs (AMD EPYC).", "r²SCAN DFPT Γ-point phonons with their ground state (16 atoms, 280 k-points): 90 s on 16 vCPUs (AMD EPYC).", "Together these used 34 vCPU-minutes."]}}